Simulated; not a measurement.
{"formula": "Ba2Cu2UTe5", "space_group": "C2/m", "property": "effective masses", "method": {"name": "r²SCAN+rVV10 without spin–orbit coupling or phonons, as the bare bands' conductivity masses, averaged over each edge's carriers at 300 K", "program": "The DFT code and BoltzTraP2 26.3.1", "known_error": "We have no test on magnets or on f bands, whose masses depend strongly on the functional."}, "notes": ["A carrier's mass is the harmonic mean over directions.", "The distance to the next band is the least at one k-point, among the states within 0.1 eV of the edge.", "The masses are averaged over magnetic domains.", "The moments are held in their order, which a real crystal may have lost at 300 K. Another order, even of nearly the same energy, can halve or double a heavy mass.", "In reality an actinide's 5f bands are much changed by spin–orbit coupling and by correlation, which are left out, so the figures for any edge that is made of them are only a rough guide.", "The remaining notes are on the crystal's structure and ground state.", "A partly filled 5f shell has several states in r²SCAN, and a calculation can end in one that is up to 0.1 eV per atom above the lowest, with another gap and another ranking of the magnetic orders.", "The ground state's moments on uranium are the spins alone, without the orbital moments that spin–orbit coupling brings. The real moments on uranium, and their order, may be quite different, or they may vanish.", "r²SCAN+rVV10 can choose the wrong magnetic order, or give one to a crystal that really has none."], "caution": "Some of these results are doubtful; see the notes after them.", "values": {"electron_mass_mₑ": 2.7, "electron_masses_by_direction_mₑ": {"at 10° from the normal to the ab plane": 1.2, "along b": 6.4, "at 10° from a": 9.2}, "electron_density_of_states_mass_mₑ": 3.9, "effective_density_of_conduction_states_at_300_K_per_cm3": 2e+20, "distance_to_the_next_conduction_band_of_its_spin_eV": 0.35, "hole_mass_mₑ": 0.79, "hole_masses_by_direction_mₑ": {"along b": 0.42, "at 12° from a": 0.97, "at 12° from the normal to the ab plane": 2.6}, "hole_density_of_states_mass_mₑ": 0.94, "effective_density_of_valence_states_at_300_K_per_cm3": 2.3e+19, "distance_to_the_next_valence_band_of_its_spin_eV": 0.01}, "structure": {"cell": {"a": 14.982, "b": 4.468, "c": 10.327, "beta": 115.81}, "sites": [["Ba", "4i", 0.1748, 0, 0.7019], ["Cu", "4i", 0.4502, 0, 0.715], ["U", "2a", 0, 0, 0], ["Te", "2d", 0, 0.5, 0.5], ["Te", "4i", 0.1488, 0, 0.3146], ["Te", "4i", 0.3788, 0, 0.0627]], "relaxed_in": "r²SCAN+rVV10", "starting_structure": "a calculated one, made by putting other elements into a structure from the Materials Project or the Crystallography Open Database and relaxing it with the learned potential PET-OMat"}, "ground_state": {"method": "r²SCAN+rVV10", "program": "dft", "energy_above_hull_meV_per_atom": 0, "magnetic_order": "antiferromagnetic"}, "notes_on_the_results": {"notes": ["The gap of these bands, 0.29 eV, is well under HSE06's, 1.01, so their edges may be other states than the real ones, or have other shapes.", "The magnetic cell is twice as large as the crystal's primitive cell. That folds the bands, so the next band can be the same one, brought from another wavevector.", "The remaining notes are on the crystal's structure and ground state.", "The ground state's band edges weren't searched for again with spin–orbit coupling, so its gap with that may be too wide.", "In r²SCAN+rVV10, a gap as narrow as this crystal's is often half the real one, or less."]}, "run_times": {"this_property": ["r²SCAN+rVV10 single point with band energies, 6 runs (20 atoms, 144 k-points, spin-polarised): from 2.7 min (bands at 101 k-points) to 9.9 min (bands at 320 k-points) on 16 vCPUs, summing to 35 min.", "BoltzTraP2, band interpolation and Boltzmann transport (20 atoms, 12 bands, 676 irreducible k-points): 28 s on 4 vCPUs (AMD EPYC).", "Together these used 9.4 vCPU-hours."]}}